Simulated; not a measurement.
{"formula": "Li2Fe2Mo3O12", "space_group": "Pbcn", "property": "band gap", "method": {"name": "HSE06, without phonons or spin–orbit coupling", "program": "dft", "known_error": "In our tests on 44 magnetic insulators of 3d metals, HSE06 missed the measured gap, mostly an edge of absorption, by 0.7 eV on average, and was usually too wide."}, "notes": ["HSE06's band edges were sought on its k-mesh, at points where the ground state's bands lie at or near their edges, and where its own levels pointed to a narrower gap. So a place that symmetry doesn't fix is usually taken from those bands, and is only rough.", "Excitations within a partly filled d shell can absorb light far below this gap.", "Coordinates of k are in the reciprocal axes of the conventional cell.", "The remaining notes are on the crystal's structure and ground state.", "r²SCAN+U can choose the wrong magnetic order, or give one to a crystal that really has none."], "structure": {"cell": {"a": 12.906, "b": 9.512, "c": 9.356}, "sites": [["Li", "8d", 0.1894, 0.2235, 0.2359], ["Fe", "8d", 0.1239, 0.253, 0.5373], ["Mo", "4c", 0, 0.4645, 0.25], ["Mo", "8d", 0.1428, 0.0947, 0.8997], ["O", "8d", 0.0133, 0.1363, 0.9295], ["O", "8d", 0.0639, 0.429, 0.6246], ["O", "8d", 0.0935, 0.3541, 0.3327], ["O", "8d", 0.164, 0.0914, 0.3949], ["O", "8d", 0.1811, 0.1699, 0.735], ["O", "8d", 0.2172, 0.1696, 0.04]], "relaxed_in": "r²SCAN+U (U = 2.5 eV on Fe and 2.7 eV on Mo)", "starting_structure": "a measured one from the Crystallography Open Database"}, "values": {"band_gap_eV": 2.68, "gap_type": "indirect, but nearly direct", "valence_top_at": "Γ", "conduction_bottom_at": "near k = (0.15, 0.36, 0)", "least_direct_gap_eV": 2.7, "least_direct_gap_at": "near k = (0.15, 0.3, 0)", "sizes_of_the_largest_moments_within_atomic_spheres_μB": {"Fe": 3.43}}, "ground_state": {"method": "r²SCAN+U", "program": "dft", "energy_above_hull_meV_per_atom": 24, "band_gap_eV": 2.19, "magnetic_order": "antiferromagnetic"}, "notes_on_the_results": {"notes": ["At their nearest, the two edges' k-points lie 0.25 Å⁻¹ apart."]}, "run_times": {"this_property": ["HSE06 single point with band energies, 2 runs (76 atoms, 4 k-points, bands at 2 k-points, spin-polarised): 4.0 to 4.3 min each on 32 vCPUs (Intel Xeon).", "PBEsol+U single point, 2 runs (76 atoms, 4 k-points, spin-polarised): 33 to 56 s each on 16 vCPUs (Intel Xeon).", "PBEsol+U search for the lowest filling of the orbitals (76 atoms, 4 k-points, spin-polarised, light settings): 12 min on 16 vCPUs (Intel Xeon).", "Together these used 8.1 vCPU-hours."]}}